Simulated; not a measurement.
{"formula": "NbCo2", "space_group": "P6_3/mmc", "property": "surface energy and work function", "of": {"face": "(1 0 -1 0)", "termination": "Nb2Co, with 2 Co at 0.69 Å beneath it as cut"}, "method": {"name": "r²SCAN on a slab", "program": "dft", "known_error": "In our r²SCAN tests on four faces of Fe and Ni, work functions were 0.25 to 1.0 eV too low, and Fe's mean surface energy matched measurement; other magnets' are untested."}, "notes": ["The slab was started in the crystal's magnetic order, and no other was tried at the face.", "The surface stress is rough: in our test on one face of a metal, it went from 0.8 to 1.9 N/m with the mesh and the thickness.", "The moments are sizes, for each element's outermost atoms, however deep those lie. Each is within a sphere whose radius is about 0.4 of its atom's shortest bond, so a change in that bond at the face changes the value by that alone.", "The cut breaks 42.3 Nb–Co (2.80 to 2.83 Å), 10.6 Co–Co (2.36 Å) and 10.6 Nb–Nb (2.92 Å) bonds per nm², for the two new faces together.", "The slab is bare and stoichiometric. A learned potential (PET-OMat) chose its cut and starting positions, from which r²SCAN relaxed it. A reconstruction may have been missed, and no other thickness was tried.", "The remaining notes are on the crystal's structure and ground state.", "r²SCAN puts the magnetic metals Cr, Fe and Co too low in energy beside many of their compounds, so one that has been made can seem unstable, most of all where that element is among its competing phases.", "r²SCAN can give a metal moments that are too large, or that the real one lacks, and can choose the wrong order."], "values": {"surface_energy_J_per_m2": 2.6, "work_function_eV": 4.12, "tensile_surface_stress_averaged_over_directions_N_per_m": 2.6, "outer_atoms_move_out_from_slab_middle_A": {"Nb": -0.17, "Co": -0.05}, "moment_within_spheres_of_topmost_atoms_μB": {"Co": 1.93, "Nb": 0.04}, "their_moment_within_spheres_in_the_crystal_μB": {"Co": 1.82, "Nb": 0.34}}, "structure": {"cell": {"a": 4.792, "c": 7.901}, "sites": [["Nb", "4f", "1/3", "2/3", 0.0598], ["Co", "2a", 0, 0, 0], ["Co", "6h", 0.8309, 0.6618, 0.25]], "relaxed_in": "r²SCAN", "starting_structure": "a calculated one from the Materials Project", "slab": {"atoms": 36, "thickness_A": 12.4, "surface_cell": {"a": 4.79, "b": 7.9, "gamma": 90.0}}}, "ground_state": {"method": "r²SCAN", "program": "dft", "energy_above_hull_meV_per_atom": 17, "magnetic_order": "ferromagnetic"}, "run_times": {"this_property": ["The learned potential PET-OMat, first guess at the structure, which DFT may not use (12 atoms): 15 s on 4 vCPUs (Intel Xeon).", "The learned potential PET-OMat, screening and relaxations of candidate slabs, 3 runs (at most 96 atoms): from 62 s (1 face) to 2.5 min (12 faces) on 16 vCPUs (AMD EPYC), summing to 4.7 min.", "r²SCAN relaxation in a fixed cell, 3 runs (spin-polarised, cell with vacuum): from 59 s (24 atoms, 64 k-points, 5 steps) to 8.3 min (36 atoms, 32 k-points, 10 steps) on 16 vCPUs (AMD EPYC), summing to 12 min.", "r²SCAN single point, 6 runs (spin-polarised): from 19 s (12 atoms, 1,296 k-points) to 4.7 min (36 atoms, 72 k-points, cell with vacuum) on 16 vCPUs (AMD EPYC), summing to 10 min.", "r²SCAN relaxation in a fixed cell, unfinished (72 atoms, 16 k-points, spin-polarised, cell with vacuum): 5.6 h on 16 vCPUs (AMD EPYC).", "Together these used 96 vCPU-hours.", "These runs were for 4 cuts of its faces together."]}}